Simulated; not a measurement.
{"formula": "Cs2LiScI6", "space_group": "P-3m1", "property": "electronic permittivity and Born charges", "method": {"name": "HSE06 perturbation theory, with the ions held, on the structure from r²SCAN+rVV10", "program": "dft", "known_error": "In our tests of HSE06 on 19 crystals without moments, the electronic permittivity was typically 2% from the measured one, and at worst 35% too low."}, "notes": ["The indices and the reflectance, at normal incidence, hold well below the gap and above the vibrations, and the polarisability is by Clausius and Mossotti's relation. A single permittivity is a mean over directions, and the single index and the reflectance follow from the mean electronic permittivity. The principal indices are listed lowest first, and the birefringence is their spread.", "Tensors have x along a and y in the plane of a and b, and a Born tensor is that of the atom at its site's listed position, with a row for each direction of the field.", "The structure's stability wasn't tested in HSE06.", "The values leave out spin–orbit coupling.", "The remaining notes are on the crystal's structure and ground state.", "The gap of a halide in r²SCAN+rVV10 is typically 25 to 35% too narrow, by our tests."], "structure": {"cell": {"a": 8.154, "c": 6.892}, "sites": [["Cs", "2d", "1/3", "2/3", 0.2553], ["Li", "1a", 0, 0, 0], ["Sc", "1b", 0, 0, 0.5], ["I", "6i", 0.166, 0.834, 0.7437]], "relaxed_in": "r²SCAN+rVV10", "starting_structure": "a calculated one from the Materials Cloud three-dimensional crystals database, as copied in the data set Massive Atomic Diversity"}, "values": {"electronic_permittivity": 3.73, "refractive_index": 1.93, "principal_refractive_indices": [1.926, 1.926, 1.941], "birefringence": 0.015, "reflectance_below_the_gap": 0.101, "electronic_polarisability_Å3_per_formula_unit": 45.1, "electronic_permittivity_tensor": [[3.71, 0, 0], [0, 3.71, 0], [0, 0, 3.77]], "born_charges_e": [{"site": "Cs", "mean": 1.44, "tensor": [[1.5, 0, 0], [0, 1.5, 0], [0, 0, 1.34]]}, {"site": "Li", "mean": 1.12, "tensor": [[0.89, 0, 0], [0, 0.89, 0], [0, 0, 1.59]]}, {"site": "Sc", "mean": 3.31, "tensor": [[3.18, 0, 0], [0, 3.18, 0], [0, 0, 3.58]]}, {"site": "I", "mean": -1.22, "tensor": [[-1.38, 0.36, -0.34], [0.36, -0.97, 0.2], [-0.36, 0.21, -1.31]]}]}, "ground_state": {"method": "r²SCAN+rVV10", "program": "dft", "energy_above_hull_meV_per_atom": 0, "magnetic_order": "none"}, "run_times": {"this_property": ["HSE06 single point (10 atoms, 18 k-points): 14 s on 16 vCPUs (AMD EPYC).", "HSE06 DFPT permittivity and Born charges with their ground state (10 atoms, 18 k-points, further k-points of its own for the field's response): 1.7 min on 32 vCPUs (Intel Xeon).", "Together these used 57 vCPU-minutes."]}}